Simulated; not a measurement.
{"formula": "Sr2ZnPN", "space_group": "P2_1/m", "property": "effective masses", "method": {"name": "r²SCAN without spin–orbit coupling or phonons, as the bare bands' conductivity masses, averaged over each edge's carriers at 300 K", "program": "The DFT code and BoltzTraP2 26.3.1", "known_error": "In our tests against HSE06 with spin–orbit coupling, r²SCAN's mean masses were 8% off for the electrons of 12 semiconductors and 13% off for the holes of nine, which were mostly too light."}, "notes": ["A carrier's mass is the harmonic mean over directions.", "The distance to the next band is the least at one k-point, among the states within 0.1 eV of the edge.", "Coordinates of k are in the reciprocal axes of the conventional cell.", "The remaining notes are on the crystal's structure and ground state.", "The gap in r²SCAN is typically 20 to 30% too narrow, by our tests."], "values": {"electron_mass_mₑ": 0.84, "electron_masses_by_direction_mₑ": {"at 18° from [101]": 0.63, "along b": 0.69, "at 5° from [10−1]": 1.9}, "electron_density_of_states_mass_mₑ": 2.3, "effective_density_of_conduction_states_at_300_K_per_cm3": 8.7e+19, "conduction_bottom_at": "near k = (0.35, 0.5, −0.31)", "distance_to_the_next_conduction_band_eV": 0.0, "hole_mass_mₑ": 0.37, "hole_masses_by_direction_mₑ": {"along b": 0.15, "at 3° from c": 1.1, "at 3° from the normal to the bc plane": 4.7}, "hole_density_of_states_mass_mₑ": 0.8, "effective_density_of_valence_states_at_300_K_per_cm3": 1.8e+19, "valence_top_at": "Γ", "distance_to_the_next_valence_band_eV": 0.55}, "structure": {"cell": {"a": 6.794, "b": 3.947, "c": 8.505, "beta": 108}, "sites": [["Sr", "2e", 0.1826, 0.25, 0.3794], ["Sr", "2e", 0.2042, 0.25, 0.966], ["Zn", "2e", 0.5281, 0.25, 0.7475], ["P", "2e", 0.6753, 0.25, 0.3003], ["N", "2e", 0.824, 0.25, 0.8264]], "relaxed_in": "r²SCAN", "starting_structure": "a calculated one from the Alexandria database"}, "ground_state": {"method": "r²SCAN", "program": "dft", "energy_above_hull_meV_per_atom": 0, "magnetic_order": "none"}, "run_times": {"this_property": ["r²SCAN single point with band energies, 3 runs (10 atoms, 48 k-points): from 10 s (bands at 1 k-point) to 19 s (bands at 76 k-points) on 4 vCPUs (AMD EPYC), summing to 44 s.", "r²SCAN single point with band energies, 4 runs (10 atoms, 48 k-points): from 9 s (bands at 282 k-points) to 10 s (bands at 320 k-points) on 16 vCPUs (AMD EPYC), summing to 38 s.", "BoltzTraP2, band interpolation and Boltzmann transport (10 atoms, 4 bands, 641 irreducible k-points): 28 s on 4 vCPUs (AMD EPYC).", "Together these used 15 vCPU-minutes."]}}